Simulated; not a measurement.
{"formula": "CdHfSiO5", "space_group": "C2/c", "property": "Bader charges", "method": {"name": "r²SCAN, with Bader's analysis of the density", "program": "our DFT code", "known_error": "In our tests on over 100 crystals, our DFT code's and VASP's mean charges of an element differed by 0.01 e in the median, and by about 0.3 e at most, in perchlorates, where our DFT code's match a calculation with all the electrons."}, "notes": ["Sites are numbered by element in the order of the structure's list, and are given only where an element's atoms differ by 0.05 e or more.", "A Bader charge is not an oxidation state: in a salt it's usually smaller, and in an alloy it also counts how the atoms share the space.", "Our own script averages the atoms' charges, and gives any maximum of the density on a bond between two like atoms of a non-metal or metalloid to those atoms.", "The values leave out spin–orbit coupling.", "The remaining notes are on the crystal's structure and ground state.", "The gap in r²SCAN is typically 20 to 30% too narrow, by our tests."], "structure": {"cell": {"a": 6.831, "b": 8.718, "c": 7.479, "beta": 114.37}, "sites": [["Cd", "4e", 0, 0.3341, 0.25], ["Hf", "4a", 0, 0, 0], ["Si", "4e", 0, 0.6761, 0.25], ["O", "4e", 0, 0.0901, 0.25], ["O", "8f", 0.1021, 0.2154, 0.6322], ["O", "8f", 0.1756, 0.4417, 0.9039]], "relaxed_in": "r²SCAN", "starting_structure": "a calculated one from the Alexandria database"}, "values": {"mean_charges_e": {"Cd": 1.39, "Hf": 2.78, "Si": 3.32, "O": -1.5}, "charges_of_unlike_sites_e": {"O1": -1.31, "O2": -1.55, "O3": -1.53}, "mean_basin_volumes_Å3": {"Cd": 15.6, "Hf": 9.8, "Si": 2.8, "O": 14.6}}, "ground_state": {"method": "r²SCAN", "program": "our DFT code", "energy_above_hull_meV_per_atom": 37, "magnetic_order": "none"}, "run_times": {"this_property": ["Our DFT code, r²SCAN single point with Bader charges (16 atoms, 180 k-points): 13 s on 16 vCPUs (Intel Xeon)."]}}